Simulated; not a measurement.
{"formula": "Y6AuBi2", "space_group": "P-62m", "property": "Mössbauer parameters", "of": {"nucleus": "197Au"}, "method": {"name": "r²SCAN+rVV10", "program": "dft", "known_error": "Those of linear gold(I) were 11 to 38% too small, and those of square-planar gold(III) up to 1.9 mm/s off, most of all where the measured one is near zero. These runs use the DFT code's usual PAW data, as the ground state did."}, "notes": ["The hyperfine field rests on the calculated magnetic order, leaves out its orbital and dipolar parts, which can be as large, and isn't given as a value. It has hardly been tested at this nucleus, and may be several times off.", "Spin–orbit coupling is left out, which can move the gradients at and beside Au and Bi. In our tests it moved some heavy elements' by next to nothing, and Bi's in Bi₂Se₃ by over half.", "The gradients are those of the magnetic state, whose order, uneven filling of the orbitals or slight distortion can give a site a gradient or an asymmetry that the structure's symmetry forbids.", "The line was fitted to shifts from −1.47 to +2.45 mm/s, so one outside that range may be further off.", "The remaining notes are on the crystal's structure and ground state.", "r²SCAN+rVV10 can give a metal moments that are too large, or that the real one lacks, and can choose the wrong order."], "structure": {"cell": {"a": 8.393, "c": 4.219}, "sites": [["Y", "3f", 0.4035, 0, 0], ["Y", "3g", 0.7564, 0, 0.5], ["Au", "1a", 0, 0, 0], ["Bi", "2d", "1/3", "2/3", 0.5]], "relaxed_in": "r²SCAN+rVV10", "starting_structure": "a calculated one from the Alexandria database"}, "values": {"sites": {"Au": {"isomer_shift_mm_per_s": null, "quadrupole_splitting_mm_per_s": 1.48, "Vzz_1e21_V_per_m2": 13.9, "asymmetry": 0, "Vzz_axis": "along c", "contact_hyperfine_field_T": null}}}, "ground_state": {"method": "r²SCAN+rVV10", "program": "dft", "energy_above_hull_meV_per_atom": 0, "magnetic_order": "ferromagnetic"}, "notes_on_the_results": {"notes": ["The parameters are for atoms at rest. Velocities are for the γ ray of 77.3 keV. The splitting has the sign of eQVzz, for the ground level's tabulated quadrupole moment Q of +547 mb (Stone, IAEA, INDC(NDS)-0833, 2021).", "At Au the isomer shift comes out as +6.48 mm/s.", "At Au the calculation gives a contact hyperfine field of −4.0 T, counted as positive along the crystal's net spin moment.", "By Löwdin's projections in the DFT code, Au's d orbitals hold 9.47 electrons, and dxy + dx²−y² − (dxz + dyz)/2 − dz² is +0.04, with z along the axis of Vzz. These counts move charge from anions to cations, so they compare only between sites with like neighbours, and to about 0.03 electron. A positive imbalance makes Vzz more positive, but uneven p orbitals, which aren't counted, often outweigh it.", "The isomer shift is against a source in Pt, from the density at the nucleus by a straight line that is fitted to the measured shifts of 12 sites. It misses those by nearly a fifth of their range, so the shift isn't given as a value."]}, "run_times": {"this_property": ["r²SCAN+rVV10 single point with electric field gradients (9 atoms, 1,900 k-points, spin-polarised): 80 s on 16 vCPUs (Intel Xeon).", "r²SCAN+rVV10 single point with electric field gradients on a coarser k-mesh as a check (9 atoms, 960 k-points, spin-polarised): 6.0 min on 4 vCPUs (Intel Xeon).", "r²SCAN+rVV10 single point (9 atoms, 432 k-points, spin-polarised): 49 s on 16 vCPUs (AMD EPYC).", "Together these used 58 vCPU-minutes."]}}